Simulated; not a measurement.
{"formula": "SrSnB2S6", "space_group": "R-3", "property": "dielectric response", "method": {"name": "r²SCAN perturbation theory, at 0 K", "program": "dft", "known_error": "In our tests against measurements, in r²SCAN, electronic permittivities of main-group and closed-shell compounds were typically 4% too high (65 crystals), and static ones under 20 were 4% off (85, mostly measured at room temperature)."}, "notes": ["In our tests on crystals that have gaps under 1.5 eV and no Pb or Bi, the electronic permittivity was up to 40% off.", "The indices and the reflectance, at normal incidence, hold well below the gap and above the vibrations, and the polarisability is by Clausius and Mossotti's relation. A single permittivity is a mean over directions, and the single index and the reflectance follow from the mean electronic permittivity. The principal indices are listed lowest first, and the birefringence is their spread.", "Tensors have x along a and y in the plane of a and b, and a Born tensor is that of the atom at its site's listed position, with a row for each direction of the field.", "The listed frequencies are harmonic, at Γ and transverse, with each degenerate set given once. Stability away from Γ wasn't calculated.", "The values leave out spin–orbit coupling.", "The remaining notes are on the crystal's structure and ground state.", "The gap in r²SCAN is typically 20 to 30% too narrow, by our tests."], "structure": {"cell": {"a": 6.119, "c": 20.93}, "sites": [["Sr", "3a", 0, 0, 0], ["Sn", "3b", 0, 0, 0.5], ["B", "6c", 0, 0, 0.2339], ["S", "18f", 0.019, 0.3045, 0.2393]], "relaxed_in": "r²SCAN", "starting_structure": "a calculated one from the Open Quantum Materials Database"}, "values": {"static_permittivity": 14.3, "electronic_permittivity": 5.77, "ionic_permittivity": 8.49, "refractive_index": 2.4, "principal_refractive_indices": [2.01, 2.576, 2.576], "birefringence": 0.566, "reflectance_below_the_gap": 0.17, "electronic_polarisability_Å3_per_formula_unit": 33.2, "static_permittivity_tensor": [[15.8, 0, 0], [0, 15.8, 0], [0, 0, 11.3]], "electronic_permittivity_tensor": [[6.63, 0, 0], [0, 6.63, 0], [0, 0, 4.04]], "born_charges_e": [{"site": "Sr", "mean": 2.93, "tensor": [[2.57, 0.07, 0], [-0.07, 2.57, 0], [0, 0, 3.64]]}, {"site": "Sn", "mean": 4.35, "tensor": [[5.04, -0.99, 0], [0.99, 5.04, 0], [0, 0, 2.97]]}, {"site": "B", "mean": 1.66, "tensor": [[2.63, 0.68, 0], [-0.68, 2.63, 0], [0, 0, -0.26]]}, {"site": "S", "mean": -1.77, "tensor": [[-1.83, 0.51, 0.54], [0.66, -2.46, 0.33], [0.35, 0.11, -1.01]]}], "infrared_active_frequencies_cm-1": [52, 71, 114, 163, 186, 230, 334, 427, 476, 834], "permittivity_that_each_adds": [3.02, 1.96, 0.33, 0.06, 2.21, 0.38, 0.12, 0.01, 0.0, 0.4], "other_optical_frequencies_cm-1": [101, 130, 181, 242, 319, 419, 470, 831], "highest_polar_longitudinal_frequency_cm-1": 873}, "ground_state": {"method": "r²SCAN", "program": "dft", "energy_above_hull_meV_per_atom": 85, "magnetic_order": "none"}, "notes_on_the_results": {"notes": ["Of the 8.49 that the ions add to the mean permittivity, 3.02 comes from the vibration at 52 cm⁻¹ (kinetic energy 61% S and 33% Sr), 2.21 from that at 186 cm⁻¹ (56% S and 29% Sn) and 1.96 from that at 71 cm⁻¹ (70% S and 23% Sr). The polar vibrations' mean frequency, weighted by what each adds and taken over inverse squares, is 72 cm⁻¹.", "The lowest optical vibration's kinetic energy is 61% S and 33% Sr, and the highest one's 84% B and 16% S.", "The structure's symmetry forbids piezoelectricity."]}, "run_times": {"this_property": ["r²SCAN DFPT Γ-point phonons, permittivity and Born charges with their ground state (10 atoms, 81 k-points, further k-points of its own for the field's response): 24 s on 16 vCPUs (AMD EPYC).", "r²SCAN DFPT Γ-point phonons with their ground state (10 atoms, 245 k-points): 47 s on 16 vCPUs (Intel Xeon).", "Together these used 19 vCPU-minutes."]}}